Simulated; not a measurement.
{"formula": "Mg3In4Sn4", "space_group": "C2/m", "property": "Mössbauer parameters", "of": {"nucleus": "119Sn"}, "method": {"name": "r²SCAN", "program": "dft", "known_error": "In our tests its isomer shifts missed 27 measured ones by 0.12 mm/s on average, and its splittings were typically a quarter off, and too large for tin(II)."}, "notes": ["The parameters are for atoms at rest. Velocities are for the γ ray of 23.87 keV. The splitting has the sign of eQVzz, for the excited level's tabulated quadrupole moment Q of −132 mb (Stone, IAEA, INDC(NDS)-0833, 2021). A site's number counts its element's sites in the structure's order.", "The isomer shift is against CaSnO₃ or SnO₂, from the density at the nucleus by a straight line that is fitted to the measured shifts of 27 sites. How well it ranks similar crystals hasn't been tested.", "Spin–orbit coupling is left out, which can move the gradients at and beside In and Sn. In our tests it moved some heavy elements' by next to nothing, and Bi's in Bi₂Se₃ by over half.", "The remaining notes are on the crystal's structure and ground state.", "The crystal's structure is within 0.1 Å of space group Immm.", "r²SCAN puts grey tin, the reference for Sn, about 0.1 eV per atom too far below white tin, the metal (against the real difference in Mehl et al., arXiv:2010.07168). So a metal's formation energy can be about 0.1 eV too high for each Sn atom, as our fit to measured intermetallics also finds, with a wide scatter. That changes its energy above the hull only where elemental Sn is a competing phase."], "values": {"sites": {"Sn1": {"isomer_shift_mm_per_s": 2.39, "quadrupole_splitting_mm_per_s": 0.58, "Vzz_1e21_V_per_m2": -6.43, "asymmetry": 0.76, "Vzz_axis": "along b"}, "Sn2": {"isomer_shift_mm_per_s": 2.42, "quadrupole_splitting_mm_per_s": 0.75, "Vzz_1e21_V_per_m2": -8.84, "asymmetry": 0.33, "Vzz_axis": "along b"}}, "mean_isomer_shift_mm_per_s": 2.41}, "structure": {"cell": {"a": 41.503, "b": 4.327, "c": 3.123, "beta": 94.2}, "sites": [["Mg", "2a", 0, 0, 0], ["Mg", "4i", 0.3661, 0, 0.8676], ["In", "4i", 0.0924, 0, 0.5912], ["In", "4i", 0.2736, 0, 0.2759], ["Sn", "4i", 0.1729, 0, 0.6703], ["Sn", "4i", 0.4603, 0, 0.4613]], "relaxed_in": "r²SCAN", "starting_structure": "a calculated one from the Alexandria database"}, "ground_state": {"method": "r²SCAN", "program": "dft", "energy_above_hull_meV_per_atom": 79, "magnetic_order": "none"}, "notes_on_the_results": {"notes": ["At Sn2, a coarser mesh of k-points changes the quadrupole splitting by 0.04 mm/s.", "By Löwdin's projections, Sn1's valence shell holds 1.58 s and 2.95 p electrons, of which the p orbital along the axis of Vzz holds 1.12 electrons, and the two across it 0.92 each on average; Sn2's valence shell holds 1.59 s and 2.93 p electrons, of which the p orbital along the axis of Vzz holds 1.12 electrons, and the two across it 0.90 each on average. These counts move charge from anions to cations, so they compare only between sites with like neighbours, and to about 0.03 electron. In our tests such counts followed large changes of a gradient, but not always those of about 10%. In a few test crystals an s electron was worth about +3.6 mm/s of shift, and a p electron −0.4.", "The remaining notes are on the crystal's structure and ground state.", "The crystal's relaxation began in space group P-1 with 11 atoms in the primitive cell, and ended within 0.03 Å of the higher symmetry of space group C2/m."]}, "run_times": {"this_property": ["r²SCAN single point with electric field gradients, 2 runs (11 atoms): 13 s (324 k-points) and 35 s (768 k-points) on 16 vCPUs (AMD EPYC).", "r²SCAN single point (11 atoms, 320 k-points): 28 s on 16 vCPUs (Intel Xeon).", "Together these used 20 vCPU-minutes."]}}